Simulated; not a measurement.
{"formula": "Ag2BiS3", "space_group": "P-1", "property": "surface energy and work function", "of": {"face": "(-1 2 1)", "terminations": ["2 S (out of 3 S), with Ag4Bi2 at 0.20 Å beneath it as cut", "S (out of 3 S), with 3 S at 2.38 Å beneath it as cut"]}, "method": {"name": "r²SCAN on a slab", "program": "dft", "known_error": "In our r²SCAN tests, work functions were 0.2 eV too low on average and up to 0.7 (37 faces of 16 crystals), and five elements' mean surface energies within 21% of measurement; compounds' are untested."}, "notes": ["The surface stress is rough: in our test on one face of a metal, it went from 0.8 to 1.9 N/m with the mesh and the thickness.", "The cut shares one plane's atoms unevenly between the two sides, and a face that ends in a whole plane can have very different values.", "The cut breaks 11.0 Ag–S (2.59 to 3.05 Å) and 6.6 Bi–S (2.67 to 3.04 Å) bonds per nm², for the two new faces together.", "The slab's two sides differ, so its energy and stress are their means, and any pair of numbers is in the order of the terminations.", "The slab is bare and stoichiometric. A learned potential (PET-OMat) chose its cut and starting positions, from which r²SCAN relaxed it, with its middle held. A reconstruction may have been missed, and no other thickness was tried.", "The values leave out spin–orbit coupling."], "caution": "Some of these results are doubtful; see the notes after them.", "values": {"mean_surface_energy_J_per_m2": 0.31, "work_function_eV": [5.35, 5.21], "mean_tensile_surface_stress_averaged_over_directions_N_per_m": 0.3, "outer_atoms_move_out_from_slab_middle_A": [{"S": {"least": 0.87, "greatest": 1.21}}, {"S": -0.96}]}, "structure": {"cell": {"a": 6.635, "b": 6.851, "c": 6.779, "alpha": 60.54, "beta": 71.96, "gamma": 82.07}, "sites": [["Ag", "1a", 0, 0, 0], ["Ag", "1f", 0.5, 0, 0.5], ["Ag", "2i", -0.0081, 0.6558, 0.678], ["Bi", "2i", 0.4965, 0.6648, 0.1721], ["S", "2i", 0.2326, 0.0451, 0.2228], ["S", "2i", 0.2012, 0.3297, 0.6234], ["S", "2i", 0.2864, 0.6823, 0.8594]], "relaxed_in": "r²SCAN", "starting_structure": "a calculated one from the Alexandria database", "slab": {"atoms": 48, "thickness_A": 11.3, "surface_cell": {"a": 8.71, "b": 10.86, "gamma": 73.3}}}, "ground_state": {"method": "r²SCAN", "program": "dft", "energy_above_hull_meV_per_atom": 43, "magnetic_order": "none"}, "notes_on_the_results": {"notes": ["Relaxing forms new S–S bonds of 2.05 Å.", "It moves S atoms by up to 2.4 Å, so the values are of a face that has rearranged, and may no longer end as it was cut.", "The atoms of so soft a crystal can stay where the learned potential left them, with forces under the limit, so the outer atoms' moves are unsure.", "Another cut of this face gives 0.35 J/m²."]}, "run_times": {"this_property": ["The learned potential PET-OMat, first guess at the structure, which DFT may not use (12 atoms): 9 s on 4 vCPUs (AMD EPYC).", "The learned potential PET-OMat, screening and relaxations of candidate slabs, 3 runs (at most 112 atoms): from 92 s (1 face) to 11 min (19 faces) on 16 vCPUs (AMD EPYC), summing to 15 min.", "r²SCAN relaxation in a fixed cell, 5 runs (cell with vacuum): from 1.7 min (36 atoms, 24 k-points, 7 steps) to 6.5 min (48 atoms, 20 k-points, 11 steps) on 16 vCPUs (Intel Xeon), summing to 16 min.", "r²SCAN single point, 8 runs: from 56 s (12 atoms, 840 k-points) to 3.4 min (48 atoms, 35 k-points, cell with vacuum) on 16 vCPUs (Intel Xeon), summing to 16 min.", "Together these used 12 vCPU-hours.", "These runs were for 5 cuts of its faces together."]}}